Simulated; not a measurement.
{"formula": "Y3IrO6", "space_group": "R-3", "property": "electronic permittivity and Born charges", "method": {"name": "HSE06 perturbation theory, with the ions held, on the structure from r²SCAN", "program": "dft", "known_error": "In our tests of HSE06 on 19 crystals without moments, the electronic permittivity was typically 2% from the measured one, and at worst 35% too low."}, "notes": ["The indices and the reflectance, at normal incidence, hold well below the gap and above the vibrations, and the polarisability is by Clausius and Mossotti's relation. A single permittivity is a mean over directions, and the single index and the reflectance follow from the mean electronic permittivity. The principal indices are listed lowest first, and the birefringence is their spread.", "Tensors have x along a and y in the plane of a and b, and a Born tensor is that of the atom at its site's listed position, with a row for each direction of the field. An element's sites are numbered in the structure's order.", "The structure's stability wasn't tested in HSE06.", "The values leave out spin–orbit coupling.", "The remaining notes are on the crystal's structure and ground state.", "In our tests on compounds of Rh, Ir, Pd, Pt or Au with oxygen or a halogen, the gap in r²SCAN was typically 30 to 50% narrower than HSE06's, which may itself be too wide.", "With spin–orbit coupling a gap in r²SCAN is usually too narrow, so it needn't be nearer the real one than the gap without."], "values": {"electronic_permittivity": 4.24, "refractive_index": 2.06, "principal_refractive_indices": [2.007, 2.086, 2.086], "birefringence": 0.079, "reflectance_below_the_gap": 0.12, "electronic_polarisability_Å3_per_formula_unit": 16.7, "electronic_permittivity_tensor": [[4.35, 0, 0], [0, 4.35, 0], [0, 0, 4.03]], "born_charges_e": [{"site": "Y", "mean": 3.88, "tensor": [[3.83, -0.1, -0.15], [-0.12, 4.01, 0.14], [-0.37, 0.21, 3.81]]}, {"site": "Ir1", "mean": 1.28, "tensor": [[1.53, 0.02, 0], [-0.02, 1.53, 0], [0, 0, 0.78]]}, {"site": "Ir2", "mean": 2.31, "tensor": [[2.98, 0.07, 0], [-0.07, 2.98, 0], [0, 0, 0.95]]}, {"site": "O1", "mean": -2.21, "tensor": [[-2.11, 0.3, -0.28], [0.31, -2.82, 0.53], [-0.34, 0.7, -1.71]]}, {"site": "O2", "mean": -2.27, "tensor": [[-1.95, 0.2, -0.16], [0.25, -2.47, 0.55], [-0.02, 0.49, -2.39]]}]}, "structure": {"cell": {"a": 9.669, "c": 9.996}, "sites": [["Y", "18f", 0.0464, 0.267, 0.1865], ["Ir", "3a", 0, 0, 0], ["Ir", "3b", 0, 0, 0.5], ["O", "18f", 0.0305, 0.197, 0.8939], ["O", "18f", 0.0366, 0.2094, 0.4017]], "relaxed_in": "r²SCAN", "starting_structure": "a calculated one from the Alexandria database"}, "ground_state": {"method": "r²SCAN", "program": "dft", "energy_above_hull_meV_per_atom": 78, "magnetic_order": "none"}, "run_times": {"this_property": ["HSE06 single point (20 atoms, 3×3×3 k-mesh): 17 s on 16 vCPUs (AMD EPYC).", "HSE06 DFPT permittivity and Born charges with their ground state (20 atoms, 3×3×3 k-mesh): 6.2 min on 16 vCPUs (AMD EPYC).", "Together these used 1.7 vCPU-hours."]}}